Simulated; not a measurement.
{"formula": "Sr2Pt6BAs", "space_group": "I4mm", "property": "orbital make-up of the electronic states", "method": {"name": "r²SCAN, with Löwdin's projections of the states", "program": "our DFT code", "known_error": "In our tests on 61 crystals, our DFT code and VASP agreed within 0.05 eV on a centre and 1 point on a share nine times in ten, but another choice of orbitals often changes a share by 10 to 60% of itself, and typically moves a centre by 0.1 eV, or by 0.3 for an early metal's d and 0.7 for a metal's p."}, "notes": ["Our DFT code projects the states on free atoms' orbitals, made orthogonal by Löwdin's method, and our own script averages over energy, so counts and shares are approximate.", "A shell's centre is the mean energy of the middle 80% of its filled states, over all its element's atoms, and its marks are the means around their 10% and 90% points. Its count includes its share of the bonds, so a formally empty shell has one too.", "Energies are from the Fermi level, and states are counted down to −12 eV, or −17 for B 2p, As 4s and As 4p. A shell may have gaps between its marks, so its centre is a mean and needn't be a level. Weight in a distant band can pull a mark far out, and the centre too.", "Densities of states are of both spins, and are converged to about 5%, except beside narrow peaks and in dips. Those at the Fermi level are averaged over about 0.1 eV, so beside a steep edge they take in its tail.", "The rest of the states lies in shells that aren't named, such as most elements' outer s, or in no orbital, as between the atoms. Most metals' empty p shells aren't projected on, so their neighbours' counts and shares take in part of that weight.", "The empty d shell of Sr is projected on for the shares, and not for the counts.", "The d shell of Sr is wide enough to take in part of the neighbours' states, so its weight at the Fermi level can be too high.", "These states are calculated without spin–orbit coupling, which would split Pt 5d."], "values": {"filled_shells": {"Pt 5d": {"electrons_per_atom": 9.1, "centre_eV": -3.35, "lower_mark_eV": -5.6, "upper_mark_eV": -1.6}, "B 2p": {"electrons_per_atom": 2.5, "centre_eV": -4.55, "lower_mark_eV": -6.6, "upper_mark_eV": -1.3}, "As 4s": {"electrons_per_atom": 1.6, "centre_eV": -12.87, "lower_mark_eV": -13.4, "upper_mark_eV": -6.3}, "As 4p": {"electrons_per_atom": 3.6, "centre_eV": -5.36, "lower_mark_eV": -7.2, "upper_mark_eV": -1.6}}, "states_at_the_fermi_level_per_eV_per_atom": 0.17, "mean_states_per_eV_per_atom_in_ranges_from_the_fermi_level": {"−1.5 to 0 eV": 0.38, "−0.3 to 0 eV": 0.16, "0 to 0.3 eV": 0.22, "0 to 1.5 eV": 0.4}, "shares_at_the_fermi_level_percent": {"Pt 5d": 41, "Sr 4d": 14, "As 4p": 11, "B 2p": 4, "As 4s": 2, "the rest": 28}, "states_at_the_fermi_level_per_eV_per_atom_of_its_element": {"Sr 4d": 0.12, "Pt 5d": 0.11, "B 2p": 0.075, "As 4s": 0.031, "As 4p": 0.19}}, "structure": {"cell": {"a": 5.854, "c": 10.629}, "sites": [["Sr", "4b", 0, 0.5, 0], ["Pt", "2a", 0, 0, 0.051], ["Pt", "2a", 0, 0, 0.5743], ["Pt", "8c", 0.238, 0.238, 0.7531], ["B", "2a", 0, 0, 0.8559], ["As", "2a", 0, 0, 0.3548]], "relaxed_in": "r²SCAN", "starting_structure": "a calculated one from the Alexandria database"}, "ground_state": {"method": "r²SCAN", "program": "our DFT code", "energy_above_hull_meV_per_atom": 57, "magnetic_order": "none"}, "notes_on_the_results": {"notes": ["Within 1.5 eV of the Fermi level the density of states, per eV and atom and averaged over about 0.1 eV, is highest (1.01) at the lower end of that range. Within 1.5 eV of the Fermi level it is lowest (0.16) at −0.15 eV."]}, "run_times": {"this_property": ["Our DFT code, r²SCAN single point with density of states, 2 runs (10 atoms, 7×7×7 k-mesh, 13×13×13 k-mesh for the density of states): 27 to 35 s each on 16 vCPUs (AMD EPYC).", "Of these, the runs added for the analysis of the shells (methods run: r²SCAN) used 9.3 vCPU-minutes.", "Of these, the runs added for the analysis of the Fermi level (methods run: r²SCAN) used 7.2 vCPU-minutes.", "A calculation may also rest on runs that weren't added for it."]}}